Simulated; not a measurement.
{"formula": "YMgB", "space_group": "Cmcm", "property": "relaxed structure and formation energy", "method": {"name": "r²SCAN", "program": "dft", "known_error": "On alloys and other crystals with few anions or none in our tests, it missed measured formation enthalpies by 0.05 eV per atom and volumes by 1.5% on average. Its competing phases and elements may have used any of our builds. Put on one zero, their energies agreed within 0.13 meV per atom in nine of ten, but about one magnetic run in fifty ended in another state."}, "notes": ["A learned potential took the relaxation's first steps, and DFT finished it. No distortion of lower symmetry was looked for, except any that an order of spins or orbitals brings, so the crystal may be unstable against one.", "The hull is built from a list of measured and predicted phases of these elements, in the same method. Most of those were relaxed by a learned potential and then loosely by DFT, which in a few left the potential's cell as it was.", "In our tests the cohesive energies of 22 transition metals missed by 0.4 eV per atom on average, and a compound carries its elements' errors in proportion.", "The states at the Fermi level are averaged over about 0.1 eV.", "The formation energy is relative to hcp Y (ferromagnetic in r²SCAN, unlike the real metal; the moments lower that metal by about 40 meV per Y atom), hcp Mg and α-rhombohedral B.", "Our list of phases has no other structure of this formula, so none was compared."], "values": {"formation_energy_eV_per_atom": -0.336, "energy_above_hull_meV_per_atom": 34, "cohesive_energy_eV_per_atom": 4.34, "band_gap_eV": 0.0, "states_at_fermi_level_per_eV_per_atom": 0.51, "unenhanced_sommerfeld_coefficient_mJ_per_K2_per_mol_of_atoms": 1.21, "density_g_per_cm3": 3.55, "volume_Å3_per_atom": 19.35, "magnetic_order": "none", "dimensions_of_bonding": 3, "is_polar": false, "nearest_neighbours_Å": {"B–B": 1.72, "Y–B": 2.62, "Mg–Mg": 3.06}, "neighbours": {"Y": "6 B (2 at 2.62 and 4 at 2.74 Å), 6 Y (2 at 3.22, 2 at 3.58 and 2 at 3.60 Å) and 4 Mg at 3.46 Å", "Mg": "8 Mg (4 at 3.06, 2 at 3.22 and 2 at 3.58 Å) and 4 Y at 3.46 Å", "B": "2 B at 1.72 Å (139° apart) and 6 Y (2 at 2.62 and 4 at 2.74 Å)"}, "lowest_mixture_of_other_formulas": [{"formula": "Y2B5", "space_group": "P2_1/c", "share_of_atoms": 0.467, "formation_energy_eV_per_atom": -0.668, "structure_is_by_analogy": true}, {"formula": "YMg2", "space_group": "P6_3/mmc", "share_of_atoms": 0.4, "formation_energy_eV_per_atom": -0.108, "structure_is_from": "the Materials Project"}, {"formula": "YMg", "space_group": "Pm-3m", "share_of_atoms": 0.133, "formation_energy_eV_per_atom": -0.112, "structure_is_from": "the Materials Project"}], "energy_above_that_mixture_meV_per_atom": 34}, "structure": {"cell": {"a": 3.581, "b": 20.126, "c": 3.222}, "sites": [["Y", "4c", 0, 0.0801, 0.25], ["Mg", "4c", 0, 0.2968, 0.25], ["B", "4c", 0, 0.4849, 0.25]], "relaxed_in": "r²SCAN", "before_relaxation": {"source": "a calculated one from the Alexandria database", "space_group": "Cmcm", "cell": {"a": 3.566, "b": 20.302, "c": 3.221}, "sites": [["Y", "4c", 0, 0.0797, 0.25], ["Mg", "4c", 0, 0.2978, 0.25], ["B", "4c", 0, 0.4854, 0.25]]}}, "notes_on_the_results": {"notes": ["No lower state came from starting with parallel or opposed spins."]}, "run_times": {"relaxation_and_ground_state": ["The learned potential PET-MAD, first guess at the structure, which DFT may not use (6 atoms): 12 s on 4 vCPUs (AMD EPYC).", "r²SCAN single point, 10 runs (6 atoms): from 4 s (288 k-points, light settings) to 14 s (80 k-points, spin-polarised) on 4 vCPUs (AMD EPYC), summing to 82 s.", "r²SCAN single point, 4 runs (12 atoms, spin-polarised, light settings): from 6 s to 11 s (both of those: 140 k-points) on 16 vCPUs (AMD EPYC), summing to 33 s.", "r²SCAN relaxation (6 atoms, 336 k-points, 6 steps): 17 s on 4 vCPUs (AMD EPYC).", "r²SCAN relaxation (6 atoms, 768 k-points, 5 steps): 9 s on 16 vCPUs (AMD EPYC).", "r²SCAN single point with band energies (6 atoms, 384 k-points, bands at 333 k-points): 6 s on 16 vCPUs (AMD EPYC).", "Together these used 20 vCPU-minutes."]}}